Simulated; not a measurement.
{"formula": "Hf2ZrInC", "space_group": "P4/mmm", "property": "electric field gradients and quadrupole couplings", "method": {"name": "r²SCAN", "program": "dft", "known_error": "In our tests on 74 crystals, 83 quadrupole couplings of various elements lay typically 10% from the measured ones, and within 25% four times in five, though small ones can be far off."}, "notes": ["The gradients are for atoms at rest. Vzz is the tensor's principal value of largest size. A coupling is the size of eQVzz/h, for the isotope's tabulated quadrupole moment Q (Stone, IAEA, INDC(NDS)-0833, 2021).", "Spin–orbit coupling is left out, which can move the gradients at and beside Hf and In. In our tests it moved some heavy elements' by next to nothing, and Bi's in Bi₂Se₃ by over half."], "caution": "Some of these results are doubtful; see the notes after them.", "values": {"sites": {"Hf": {"Vzz_1e21_V_per_m2": -58.0, "asymmetry": 0.04, "isotope": "177Hf", "quadrupole_coupling_size_MHz": 4727, "highest_NQR_line_MHz": 1013}, "Zr": {"Vzz_1e21_V_per_m2": -22.2, "asymmetry": 0.0, "isotope": "91Zr", "quadrupole_coupling_size_MHz": 94.4, "highest_NQR_line_MHz": 28.3}, "In": {"Vzz_1e21_V_per_m2": 1.5, "asymmetry": 0.0, "Vzz_axis": "along c", "isotope": "115In", "quadrupole_coupling_size_MHz": 28.0, "highest_NQR_line_MHz": 4.66}, "C": {"Vzz_1e21_V_per_m2": 0.08, "asymmetry": 0.0}}}, "structure": {"cell": {"a": 4.493, "c": 4.583}, "sites": [["Hf", "2e", 0, 0.5, 0.5], ["Zr", "1a", 0, 0, 0], ["In", "1c", 0.5, 0.5, 0], ["C", "1b", 0, 0, 0.5]], "relaxed_in": "r²SCAN", "starting_structure": "a calculated one from the Alexandria database"}, "ground_state": {"method": "r²SCAN", "program": "dft", "energy_above_hull_meV_per_atom": 94, "magnetic_order": "none"}, "notes_on_the_results": {"notes": ["By Löwdin's projections, In's p orbital along the axis of Vzz holds 0.89 electrons, and the two across it 0.88 each on average. These counts move charge from anions to cations, so they compare only between sites with like neighbours, and to about 0.03 electron. In our tests an imbalance of under 0.2 electron followed the gradient poorly.", "At Hf, Zr and C, a coarser mesh of k-points may change the gradient by up to a quarter, or by 0.04 × 10²¹ V/m² where it is small."]}, "run_times": {"this_property": ["r²SCAN single point with electric field gradients, 2 runs (5 atoms): 39 s (2,016 k-points) and 40 s (4,056 k-points) on 4 vCPUs (Intel Xeon).", "r²SCAN single point (5 atoms, 896 k-points): 10 s on 4 vCPUs (Intel Xeon).", "Together these used 5.9 vCPU-minutes."]}}